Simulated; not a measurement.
{"formula": "CsNbB2O6", "space_group": "Pmn2_1", "property": "relaxed structure and ground state", "method": {"name": "PBE", "program": "dft", "in_general": "The crystal is relaxed with density functional theory in a plane-wave PAW code, using PBE, a GGA functional, with spin. DFT starts from a learned potential's guess (PET-MAD or PET-OMat) where that lies near the starting structure, and from the starting structure too where the guess goes far. A few collinear magnetic orders are tried wherever a moment survives, and the relaxation keeps the starting symmetry unless such an order lowers it. All this is at 0 K, for perfectly ordered crystals, without zero-point energy, spin–orbit coupling, a Hubbard U or long-range dispersion forces."}, "structure": {"cell": {"a": 7.63, "b": 4.08, "c": 9.869}, "sites": [["Cs", "2a", 0, 0.0209, 0], ["Nb", "2a", 0, 0.3999, 0.3879], ["B", "4b", 0.163, 0.5068, 0.6766], ["O", "2a", 0, 0.5229, 0.7432], ["O", "2a", 0, 0.9609, 0.387], ["O", "4b", 0.1763, 0.4571, 0.5407], ["O", "4b", 0.1907, 0.4545, 0.2544]], "relaxed_in": "PBE", "starting_structure": "a measured one from the Crystallography Open Database", "before_relaxation": {"space_group": "Pmn2_1", "cell": {"a": 7.527, "b": 3.988, "c": 9.717}, "sites": [["Cs", "2a", 0, 0.073, 0], ["Nb", "2a", 0, 0.3852, 0.3913], ["B", "4b", 0.1633, 0.509, 0.6784], ["O", "2a", 0, 0.535, 0.7453], ["O", "2a", 0, 0.94, 0.3904], ["O", "4b", 0.1782, 0.446, 0.5432], ["O", "4b", 0.1902, 0.437, 0.2677]]}}, "values": {"volume_Å3_per_atom": 15.36, "density_g_per_cm3": 3.71, "formation_energy_eV_per_atom": -2.523, "band_gap_eV": 3.49, "least_direct_gap_eV": 3.65, "magnetic_order": "none"}, "measured": ["Measured at an unlisted temperature: a = 7.527 Å, b = 3.988 Å and c = 9.717 Å (Akella and Keszler, Journal of Solid State Chemistry, 1995; COD 1510644). The relaxed volume is 5.3% larger. In the measured cell, the relaxed fractional coordinates put every atom within 0.22 Å of its measured place."], "notes_on_the_results": {"notes": ["Relaxed CsNbB₂O₆: space group Pmn2_1, 20 atoms in the primitive cell, 15.36 Å³ per atom, 3.71 g/cm³", "Neighbours: Cs has 10 O at 3.17 to 3.71 Å [3 more O at 3.83 to 3.90 Å]. Nb has 6 O (5 at 1.79 to 2.03 and 1 at 2.29 Å) [NbO₆ octahedron, uneven bonds, angles 83 to 97°]. B has 3 O (2 at 1.36 and 1 at 1.41 Å). O1 has 2 B at 1.41 Å (124° apart) and 2 Cs at 3.25 and 3.26 Å. O2 has 2 Nb at 1.79 and 2.29 Å (180° apart). O3 has 1 B at 1.36 Å, 1 Nb at 2.03 Å (B–O–Nb 134°) and 2 Cs at 3.17 and 3.29 Å. O4 has 1 B at 1.36 Å, 1 Nb at 1.98 Å (B–O–Nb 172°) and 2 Cs at 3.40 and 3.71 Å. The shortest Cs–B distance is 3.66 Å.", "DFT ends in this structure both from the starting structure and from a learned potential's guess.", "Formation energy: −2.523 eV per atom, from bcc Cs (space group Im-3m), bcc Nb (space group Im-3m), α-rhombohedral B (space group R-3m) and O₂ molecules.", "Magnetism: no moments survive from a start with parallel spins.", "Band gap (PBE): 3.49 eV, indirect, from the zone-boundary point k = (0, 0.5, 0) to Γ. The least direct gap is 3.65 eV, at Γ. Here k is in the reciprocal axes of the conventional cell."]}, "run_times": {"this_calculation": ["PBE single point, 3 runs (20 atoms): from 23 s (36 k-points, spin-polarised) to 28 s (126 k-points) on 4 vCPUs (AMD EPYC), summing to 76 s.", "PBE relaxation, 2 runs (20 atoms): 27 s (24 k-points, 7 steps) and 37 s (36 k-points, 8 steps) on 4 vCPUs.", "PBE single point with band energies (20 atoms, 36 k-points, bands at 68 k-points): 15 s on 16 vCPUs (AMD EPYC).", "PBE single point with band energies, 2 runs (20 atoms, 36 k-points): 16 s (bands at 10 k-points) and 20 s (bands at 26 k-points) on 4 vCPUs.", "Together these used 16 vCPU-minutes."]}}